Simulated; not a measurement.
{"formula": "Y2Au4InAl3", "space_group": "P-4m2", "property": "electric field gradients and quadrupole couplings", "method": {"name": "r²SCAN", "program": "dft", "known_error": "These runs use's own PAW data, which differ from the ground state's."}, "notes": ["The gradients are for atoms at rest. Vzz is the tensor's principal value of largest size. A coupling is the size of eQVzz/h, for the isotope's tabulated quadrupole moment Q (Stone, IAEA, INDC(NDS)-0833, 2021). A site's number counts its element's sites in the structure's order.", "Spin–orbit coupling is left out, which can move the gradients at and beside Au and In. In our tests it moved some heavy elements' by next to nothing, and Bi's in Bi₂Se₃ by over half.", "At Y, In, Al1 and Al2, a coarser mesh of k-points may change the gradient by up to a quarter, or by 0.04 × 10²¹ V/m² where it is small."], "caution": "Some of these results are doubtful; see the notes after them.", "values": {"sites": {"Y": {"Vzz_1e21_V_per_m2": 3.59, "asymmetry": 0.15}, "Au1": {"Vzz_1e21_V_per_m2": -9.15, "asymmetry": 0.0, "Vzz_axis": "along c", "isotope": "197Au", "quadrupole_coupling_size_MHz": 121, "highest_NQR_line_MHz": 60.5}, "Au2": {"Vzz_1e21_V_per_m2": -9.04, "asymmetry": 0.0, "Vzz_axis": "along c", "isotope": "197Au", "quadrupole_coupling_size_MHz": 120, "highest_NQR_line_MHz": 59.8}, "Au3": {"Vzz_1e21_V_per_m2": 1.81, "asymmetry": 0.24, "Vzz_axis": "along c (towards a neighbouring Al)", "isotope": "197Au", "quadrupole_coupling_size_MHz": 24.0, "highest_NQR_line_MHz": 12.1}, "In": {"Vzz_1e21_V_per_m2": -2.37, "asymmetry": 0.0, "isotope": "115In", "quadrupole_coupling_size_MHz": 44.3, "highest_NQR_line_MHz": 7.39}, "Al1": {"Vzz_1e21_V_per_m2": -0.65, "asymmetry": 0.0, "isotope": "27Al", "quadrupole_coupling_size_MHz": 2.31, "highest_NQR_line_MHz": 0.693}, "Al2": {"Vzz_1e21_V_per_m2": -0.42, "asymmetry": 0.07, "isotope": "27Al", "quadrupole_coupling_size_MHz": 1.47, "highest_NQR_line_MHz": 0.442}}}, "structure": {"cell": {"a": 4.333, "c": 10.812}, "sites": [["Y", "2g", 0, 0.5, 0.2411], ["Au", "1a", 0, 0, 0], ["Au", "1b", 0.5, 0.5, 0], ["Au", "2g", 0, 0.5, 0.6491], ["In", "1c", 0.5, 0.5, 0.5], ["Al", "1d", 0, 0, 0.5], ["Al", "2g", 0, 0.5, 0.8745]], "relaxed_in": "r²SCAN", "starting_structure": "a calculated one from the Alexandria database"}, "ground_state": {"method": "r²SCAN", "program": "dft", "energy_above_hull_meV_per_atom": 34, "magnetic_order": "none"}, "notes_on_the_results": {"notes": ["At Au1, a coarser mesh of k-points changes the gradient by 8%.", "At Au2, a coarser mesh of k-points changes the gradient by 8%.", "By Löwdin's projections in the DFT code, Au1's d orbitals hold 9.60 electrons, and dxy + dx²−y² − (dxz + dyz)/2 − dz² is +0.01, with z along the axis of Vzz; Au2's d orbitals hold 9.60 electrons, and dxy + dx²−y² − (dxz + dyz)/2 − dz² is +0.02, with z along the axis of Vzz; Au3's d orbitals hold 9.57 electrons, and dxy + dx²−y² − (dxz + dyz)/2 − dz² is +0.02, with z along the axis of Vzz. These counts move charge from anions to cations, so they compare only between sites with like neighbours, and to about 0.03 electron. A positive imbalance makes Vzz more positive, but uneven p orbitals, which aren't counted, often outweigh it.", "The gradient at Au1, Au2 and Au3 is less sure than the known error says. Those of linear gold(I) were 11 to 38% too small, and those of square-planar gold(III) up to 1.9 mm/s off, most of all where the measured one is near zero."]}, "run_times": {"this_property": ["r²SCAN single point with electric field gradients (10 atoms, 1,960 k-points): 54 s on 4 vCPUs (Intel Xeon).", "r²SCAN single point with electric field gradients on a coarser k-mesh as a check (10 atoms, 968 k-points): 83 s on 4 vCPUs (Intel Xeon).", "r²SCAN single point (10 atoms, 432 k-points): 31 s on 4 vCPUs (AMD EPYC).", "Together these used 11 vCPU-minutes."]}}